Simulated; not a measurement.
{"material": "amorphous Hf₀.₇Pr₀.₃O₁.₃₅N₀.₃₄ on GaN", "family": "amorphous insulators on GaN and silicon carbide", "design": {"channel": "GaN", "host": "Hf", "guest": "Pr", "share": 0.3, "nitrogen": 0.2}, "what": "one cell of amorphous Hf₀.₇Pr₀.₃O₁.₃₅N₀.₃₄", "formula": "Hf26Pr11N13O49", "method": "Quenched from the melt with the learned potential PET-MAD, which also gave the vibrations, and relaxed with its cell in r²SCAN (our DFT code). The gap with vibrations is from one snapshot, so its difference from the gap at rest is noisy. A gap is at Γ. It passes over one filled level for every 20 anions, and up to as many empty ones that are spread over fewer than ten atoms. The optical permittivity is from r²SCAN in VASP.", "check_against_measurements": {"summary": "Barriers for holes were compared with 18 photoemission values from three groups, mostly of simple oxides on GaN. A change of insulator within one group's values was 0.63 eV off, against 1.03 eV for predicting no change, but among the metal oxides alone it was hardly better than predicting no change. Barriers for electrons failed the same check (1.6 eV off, no better than no change), and oxynitrides, the interface's own dipole and the other properties are unchecked.", "properties": {"barrier for holes": {"bar": "missed, with an error in a change of 0.63 eV, where 0.5 was allowed and predicting no change gives 1.03", "least_change_taken_as_resolved": "0.65 eV"}}, "failed": {"barrier for electrons": "an error in a change of 1.63 eV, against a bar of 0.50 and 1.60 for predicting no change"}}, "known_limit": "Against 12 measured cases on GaN and SiC, ten of this method's conduction edges were within about 0.8 eV, as often high as low. MgO's was about 3 eV too low, and that of an oxide of Al and Ti 1.5 eV too high. So a change in the barrier for electrons between insulators was no better than predicting none. Where our DFT code holds a lanthanide's 4f shell in the core, it uses pslibrary's PAW files with an added f projector. That projector was set by agreement with VASP, so a repeat in VASP isn't wholly independent.", "caveats": ["The learned potential treated Pr as La. DFT has Pr with its 4f shell in the core, so the edges leave out any 4f levels.", "By our own rule, a cell is partly crystallised if its cations' strongest Bragg peak is over half a perfect crystal's. Glassy ones have 0.15 to 0.4 of it, and some lie between.", "The hybrid's gaps of these glasses can miss those of real films by about 2 eV either way. Silica's is 9.9 eV against a measured 8.9 (Afanas'ev and Stesmans, 2000), and MgO's barriers on GaN are 2.3 eV for holes and 0.1 for electrons, against a measured 1.2 and 2.8 (Supardan and colleagues, 2019)."], "quench_ps": 14.4, "partly_crystallised": false, "density_g_cm3": 8.339, "optical_permittivity_zz": 4.786, "gap_ev": {"r2scan": 3.395, "hse06": 4.198, "dielectric_dependent_pbe0": 4.619, "dielectric_dependent_pbe0_with_vibrations": 4.119}, "cations": {"Hf": {"anions_around": 5.769, "median_bond_angstrom": 2.109}, "Pr": {"anions_around": 7.091, "median_bond_angstrom": 2.499}}, "largest_force_left_ev_angstrom": 0.359, "structure_from_learned_potential": {"lattice_angstrom": [[11.354, 0.0, 0.0], [0.0, 11.354, 0.0], [0.0, 0.0, 11.354]], "sites_fractional": [["Hf", 0.3727, 0.9449, 0.5663], ["O", 0.9908, 0.0214, 0.0542], ["N", 0.8034, 0.3093, 0.9082], ["Pr", 0.9044, 0.5757, 0.2777], ["Hf", 0.1605, 0.1017, 0.0669], ["Hf", 0.4581, 0.2543, 0.1505], ["Pr", 0.7635, 0.5173, 0.8266], ["Hf", 0.3583, 0.303, 0.6541], ["O", 0.0054, 0.8232, 0.4383], ["N", 0.6749, 0.0919, 0.8238], ["O", 0.0281, 0.5007, 0.1226], ["Hf", 0.1507, 0.0737, 0.7544], ["N", 0.6803, 0.1492, 0.4488], ["O", 0.2203, 0.2413, 0.752], ["N", 0.6165, 0.7265, 0.085], ["Pr", 0.4636, 0.0811, 0.8637], ["Hf", 0.1031, 0.8551, 0.298], ["N", 0.5712, 0.5402, 0.9343], ["Hf", 0.9482, 0.1375, 0.2136], ["Pr", 0.8019, 0.9556, 0.4381], ["O", 0.9543, 0.5034, 0.9135], ["O", 0.4007, 0.6754, 0.8298], ["O", 0.5723, 0.2967, 0.2883], ["O", 0.2874, 0.2355, 0.0912], ["Pr", 0.1953, 0.1632, 0.4074], ["Hf", 0.9627, 0.1728, 0.5833], ["O", 0.4877, 0.2369, 0.7478], ["O", 0.4571, 0.8309, 0.227], ["Hf", 0.3607, 0.6187, 0.6481], ["Hf", 0.8758, 0.89, 0.1032], ["Hf", 0.0159, 0.6456, 0.9986], ["O", 0.7261, 0.4346, 0.6441], ["Pr", 0.1215, 0.4408, 0.7742], ["O", 0.2256, 0.0351, 0.9229], ["Hf", 0.7176, 0.1682, 0.9805], ["Hf", 0.6082, 0.7497, 0.2895], ["O", 0.3204, 0.9983, 0.7268], ["Hf", 0.3875, 0.5112, 0.9253], ["O", 0.8148, 0.8445, 0.627], ["N", 0.8072, 0.2293, 0.1602], ["Hf", 0.1972, 0.4963, 0.4495], ["N", 0.7868, 0.4279, 0.4053], ["O", 0.0046, 0.7523, 0.1716], ["O", 0.2996, 0.7877, 0.6331], ["O", 0.1756, 0.5807, 0.6176], ["Pr", 0.2606, 0.8275, 0.8608], ["Hf", 0.3305, 0.6133, 0.2212], ["O", 0.8278, 0.0744, 0.614], ["O", 0.9863, 0.1281, 0.7692], ["N", 0.3462, 0.461, 0.7473], ["O", 0.9346, 0.9612, 0.264], ["O", 0.7161, 0.8816, 0.2377], ["Hf", 0.8828, 0.4652, 0.5555], ["O", 0.4816, 0.9901, 0.4159], ["O", 0.7793, 0.4883, 0.0975], ["Hf", 0.6102, 0.5442, 0.1143], ["Hf", 0.6465, 0.7791, 0.6311], ["O", 0.481, 0.0518, 0.1426], ["O", 0.4835, 0.8855, 0.9479], ["O", 0.5421, 0.6327, 0.6168], ["O", 0.0855, 0.9002, 0.7607], ["N", 0.0522, 0.2522, 0.1131], ["O", 0.9716, 0.3405, 0.636], ["O", 0.4504, 0.4289, 0.0998], ["O", 0.2202, 0.3412, 0.5192], ["O", 0.2206, 0.7247, 0.2971], ["Hf", 0.3713, 0.9765, 0.2737], ["O", 0.7108, 0.611, 0.275], ["Hf", 0.8946, 0.3639, 0.0462], ["Hf", 0.591, 0.9171, 0.094], ["O", 0.4992, 0.3253, 0.5291], ["Hf", 0.1761, 0.3855, 0.1195], ["N", 0.1928, 0.0013, 0.2084], ["Hf", 0.5062, 0.1758, 0.4275], ["O", 0.3751, 0.1691, 0.3007], ["N", 0.2381, 0.4642, 0.2698], ["O", 0.5324, 0.9054, 0.6419], ["Pr", 0.6788, 0.2277, 0.673], ["O", 0.9026, 0.7746, 0.9653], ["O", 0.664, 0.7746, 0.453], ["Pr", 0.5805, 0.4978, 0.458], ["O", 0.5539, 0.2215, 0.009], ["O", 0.1302, 0.6697, 0.8758], ["O", 0.9082, 0.5943, 0.6718], ["N", 0.7427, 0.9842, 0.0266], ["O", 0.499, 0.5942, 0.271], ["O", 0.113, 0.0847, 0.5752], ["N", 0.9435, 0.1834, 0.3906], ["Hf", 0.5577, 0.7214, 0.9134], ["O", 0.3631, 0.1369, 0.5438], ["O", 0.6881, 0.7372, 0.8026], ["Hf", 0.7549, 0.2673, 0.3386], ["O", 0.2551, 0.9423, 0.4199], ["O", 0.0181, 0.532, 0.4445], ["Pr", 0.039, 0.7489, 0.6232], ["O", 0.3301, 0.6365, 0.0502], ["O", 0.3624, 0.5583, 0.4781], ["Pr", 0.8463, 0.9646, 0.7999], ["O", 0.2206, 0.438, 0.9607]]}, "structure_after_r2scan": {"lattice_angstrom": [[10.988, 0.124, -0.288], [0.124, 11.171, -0.015], [-0.288, -0.015, 11.62]], "sites_fractional": [["Hf", 0.3571, 0.9541, 0.5715], ["O", 0.9214, 0.034, 0.0329], ["N", 0.8098, 0.3018, 0.9256], ["Pr", 0.9079, 0.6015, 0.2816], ["Hf", 0.2094, 0.1173, 0.0767], ["Hf", 0.4827, 0.2279, 0.1633], ["Pr", 0.8076, 0.5935, 0.8125], ["Hf", 0.3582, 0.3029, 0.654], ["O", 0.976, 0.8091, 0.4143], ["N", 0.7106, 0.091, 0.8215], ["O", 0.0278, 0.5026, 0.1446], ["Hf", 0.1297, 0.0979, 0.7486], ["N", 0.7266, 0.1483, 0.4612], ["O", 0.205, 0.2616, 0.7449], ["N", 0.5616, 0.7298, 0.0875], ["Pr", 0.5064, 0.0578, 0.8161], ["Hf", 0.0942, 0.8577, 0.3005], ["N", 0.5832, 0.5433, 0.9203], ["Hf", 0.9731, 0.1266, 0.1985], ["Pr", 0.7817, 0.9314, 0.3886], ["O", 0.9762, 0.502, 0.9318], ["O", 0.39, 0.6961, 0.8122], ["O", 0.5886, 0.2775, 0.3065], ["O", 0.3131, 0.2613, 0.1081], ["Pr", 0.1906, 0.1797, 0.4098], ["Hf", 0.9245, 0.1277, 0.5457], ["O", 0.4717, 0.267, 0.8074], ["O", 0.3984, 0.793, 0.2726], ["Hf", 0.3623, 0.6352, 0.6458], ["Hf", 0.8598, 0.8655, 0.0925], ["Hf", 0.0552, 0.6444, 0.0181], ["O", 0.7334, 0.4768, 0.6409], ["Pr", 0.1399, 0.4716, 0.7842], ["O", 0.1824, 0.0507, 0.9204], ["Hf", 0.7576, 0.1326, 0.9941], ["Hf", 0.5859, 0.7521, 0.2684], ["O", 0.3024, 0.0157, 0.7266], ["Hf", 0.4382, 0.4234, 0.8908], ["O", 0.8263, 0.7513, 0.6637], ["N", 0.817, 0.2337, 0.1627], ["Hf", 0.1976, 0.51, 0.4484], ["N", 0.784, 0.4501, 0.3912], ["O", 0.0264, 0.7634, 0.1589], ["O", 0.277, 0.8027, 0.6274], ["O", 0.1848, 0.5897, 0.612], ["Pr", 0.2467, 0.8467, 0.8467], ["Hf", 0.3239, 0.6207, 0.2596], ["O", 0.8577, 0.964, 0.5758], ["O", 0.9467, 0.1284, 0.7341], ["N", 0.3633, 0.4691, 0.73], ["O", 0.9217, 0.9555, 0.2442], ["O", 0.5788, 0.9382, 0.2508], ["Hf", 0.8847, 0.4653, 0.5497], ["O", 0.4853, 0.9857, 0.4421], ["O", 0.7822, 0.5057, 0.122], ["Hf", 0.6065, 0.5361, 0.0971], ["Hf", 0.6471, 0.7844, 0.6201], ["O", 0.3874, 0.0387, 0.1248], ["O", 0.4494, 0.8967, 0.9308], ["O", 0.5463, 0.6456, 0.6184], ["O", 0.0665, 0.9091, 0.7468], ["N", 0.0722, 0.2576, 0.1037], ["O", 0.9178, 0.3037, 0.5963], ["O", 0.5082, 0.3854, 0.0805], ["O", 0.2295, 0.3518, 0.5234], ["O", 0.1814, 0.694, 0.3402], ["Hf", 0.376, 0.9733, 0.2935], ["O", 0.7713, 0.7673, 0.2292], ["Hf", 0.9016, 0.371, 0.0606], ["Hf", 0.5493, 0.9382, 0.0763], ["O", 0.5158, 0.3184, 0.5498], ["Hf", 0.1973, 0.4111, 0.1215], ["N", 0.159, 0.0247, 0.2192], ["Hf", 0.5352, 0.1696, 0.4489], ["O", 0.3959, 0.1613, 0.3166], ["N", 0.2574, 0.4482, 0.2864], ["O", 0.5247, 0.9152, 0.6546], ["Pr", 0.7597, 0.2685, 0.7375], ["O", 0.9054, 0.7531, 0.9582], ["O", 0.658, 0.7641, 0.4418], ["Pr", 0.5807, 0.4957, 0.4715], ["O", 0.5753, 0.1329, 0.0446], ["O", 0.1373, 0.6738, 0.8761], ["O", 0.9648, 0.5577, 0.6852], ["N", 0.7107, 0.9371, 0.0125], ["O", 0.5264, 0.5775, 0.2668], ["O", 0.1079, 0.0914, 0.5687], ["N", 0.9628, 0.1797, 0.3714], ["Hf", 0.5396, 0.7249, 0.9056], ["O", 0.3771, 0.1409, 0.5594], ["O", 0.6691, 0.7718, 0.8052], ["Hf", 0.7809, 0.2733, 0.3368], ["O", 0.2472, 0.9462, 0.4164], ["O", 0.0152, 0.5405, 0.4493], ["Pr", 0.0363, 0.7529, 0.6043], ["O", 0.2346, 0.6105, 0.107], ["O", 0.369, 0.5835, 0.4664], ["Pr", 0.8577, 0.9328, 0.7946], ["O", 0.2716, 0.4336, 0.9569]]}, "run_times": ["r²SCAN and HSE06 on the channel's crystal in our DFT code (4 atoms): 11 s on 16 vCPUs (Intel Xeon).", "melt, quench and vibrations of the glass with PET-MAD, 6 runs (99 atoms): 1,140 to 2,094 s each on 4 vCPUs (AMD EPYC).", "r²SCAN relaxation of the glass in our DFT code, 6 runs (99 atoms): 372 to 2,783 s each on 16 vCPUs (Intel Xeon).", "levels of the glass in our DFT code, once with HSE06 and twice with dielectric-dependent PBE0, 6 runs (99 atoms): 590 to 919 s each on 16 vCPUs (Intel Xeon).", "melt and quench of the insulator on the channel with PET-MAD, 10 runs (283 atoms): 913 to 1,667 s each on 16 vCPUs (AMD EPYC, Intel Xeon).", "r²SCAN relaxation of the stack in our DFT code, 10 runs (373 atoms): 559 to 2,962 s each on 16 vCPUs (Intel Xeon)."]}